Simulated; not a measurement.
{"formula": "GdNi9In2", "space_group": "P4/mbm", "property": "Bader charges", "method": {"name": "r²SCAN, with Bader's analysis of the density", "program": "our DFT code", "known_error": "In our tests on over 100 crystals, our DFT code's and VASP's mean charges of an element differed by 0.01 e in the median, and by about 0.3 e at most, in perchlorates, where our DFT code's match a calculation with all the electrons."}, "notes": ["Sites are numbered by element in the order of the structure's list, and are given only where an element's atoms differ by 0.05 e or more.", "A Bader charge is not an oxidation state: in a salt it's usually smaller, and in an alloy it also counts how the atoms share the space.", "Our own script averages the atoms' charges, and gives any maximum of the density on a bond between two like atoms of a non-metal or metalloid to those atoms.", "Electrons between the atoms, as in an electride, count as an atom's unless the density has a maximum there.", "The remaining notes are on the crystal's structure and ground state.", "r²SCAN can give a metal moments that are too large, or that the real one lacks, and can choose the wrong order."], "caution": "The crystal's structure or ground state is in some doubt; see the notes after the results.", "values": {"mean_charges_e": {"Gd": 1.59, "Ni": -0.27, "In": 0.4}, "charges_of_unlike_sites_e": {"Ni1": -0.16, "Ni2": -0.22, "Ni3": -0.34}, "mean_basin_volumes_Å3": {"Gd": 16.4, "Ni": 12.5, "In": 16.2}}, "structure": {"cell": {"a": 8.155, "c": 4.853}, "sites": [["Gd", "2a", 0, 0, 0], ["Ni", "2c", 0, 0.5, 0.5], ["Ni", "8j", 0.0649, 0.207, 0.5], ["Ni", "8k", 0.1761, 0.6761, 0.2525], ["In", "4g", 0.3754, 0.8754, 0]], "relaxed_in": "r²SCAN", "starting_structure": "a calculated one from the Materials Project"}, "ground_state": {"method": "r²SCAN", "program": "our DFT code", "energy_above_hull_meV_per_atom": 5, "magnetic_order": "antiferromagnetic"}, "notes_on_the_results": {"notes": ["The remaining notes are on the crystal's structure and ground state.", "In its magnetic order, a distortion shifts atoms by up to 0.01 Å, which is averaged out in the structure that is given."]}, "run_times": {"this_property": ["Our DFT code, r²SCAN single point with Bader charges (48 atoms, 150 k-points, spin-polarised): 10 min on 16 vCPUs (Intel Xeon)."]}}